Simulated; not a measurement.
{"formula": "CdTeAt", "space_group": "C2/m", "property": "refractive index and optical absorption", "method": {"name": "r²SCAN+rVV10 by independent particles, moved to HSE06's gap, without excitons, local fields, phonons or spin–orbit coupling", "program": "dft", "known_error": "In our tests on 54 crystals with direct gaps over 1.2 eV, it missed the refractive index measured below the gap by 3% on average, while Abbe numbers were about a quarter too high, and absorption near the edge was often only half the measured."}, "notes": ["Local fields would lower the index and the absorption most for light polarised perpendicular to its layers. In our tests on four layered semiconductors, that index less the one within the layers was 0.2 to 0.6 too high, so a large birefringence may be half the real one, and a small one many times too small or of the wrong sign. If p, d or f levels of Te and At form a band edge, spin–orbit coupling mixes them, which can brighten a weak or forbidden transition, though not one that parity forbids, and can shrink the spread between polarisations.", "The onsets share the error of HSE06's gap. We have no test against measurement on compounds of Po or At, and in our tests on 56 of Tl, Pb or Bi, HSE06 without spin–orbit coupling missed the measured gap by 0.5 eV on average, and was usually too wide.", "Coordinates of k are in the reciprocal axes of the conventional cell.", "The remaining notes are on the crystal's structure and ground state.", "Nearly all the compounds of At from which the hull is built are copies of like elements' compounds, so a missing competing phase is likelier than usual.", "Spin–orbit coupling, left out unless a result names it, is strong in At. In our r²SCAN tests it raised four astatides' formation energies by 0.2 eV per At atom, lowered KAtF₄'s by as much, and narrowed the astatides' gaps by up to 0.9 eV.", "Without spin–orbit coupling, a narrow gap in r²SCAN+rVV10 of a compound of Sb, Te, Hg or Tl can be too wide as well as too narrow.", "With spin–orbit coupling a gap in r²SCAN+rVV10 is usually too narrow, so it needn't be nearer the real one than the gap without."], "caution": "Some of these results are doubtful; see the notes after them.", "structure": {"cell": {"a": 13.095, "b": 4.491, "c": 7.891, "beta": 97.1}, "sites": [["Cd", "4i", 0.0644, 0, 0.2861], ["Te", "4i", 0.3993, 0, 0.9153], ["At", "4i", 0.1524, 0, 0.6442]], "relaxed_in": "r²SCAN+rVV10", "starting_structure": "a guess, made by putting other elements into another crystal's structure, with its cell estimated from like compounds, by learned potentials and a fit to DFT's volumes"}, "values": {"refractive_index_at_long_wavelengths": 2.67, "electronic_permittivity": 7.13, "refractive_index_at_589_nm": 3.11, "refractive_index_at_589_nm_by_polarisation": {"at 31° from c": 2.78, "along b": 2.79, "at 39° from a": 3.68}, "birefringence_at_long_wavelengths": 0.621, "birefringence_at_589_nm": 0.895, "abbe_number": null, "onset_of_direct_absorption_at_1_per_μm_eV": 2.16, "onset_above_band_gap_eV": 0.62, "onset_of_direct_absorption_at_10_per_μm_eV": 2.78, "direct_absorption_at_589_nm_per_μm": 0.72, "efficiency_of_an_ideal_solar_cell_0.5_μm_thick_by_direct_absorption_percent": 14.4}, "ground_state": {"method": "r²SCAN+rVV10", "program": "dft", "energy_above_hull_meV_per_atom": 30, "magnetic_order": "none"}, "notes_on_the_results": {"notes": ["Every transition is moved up by 0.42 eV, which makes the least direct gap 1.81 eV, as in HSE06. The band gap in HSE06 is 1.53 eV, and without phonons nothing is absorbed between the two.", "The transition across r²SCAN+rVV10's least direct gap, at a point near k = (0.49, 0, 0.12), is weak: its Kane energy 2|p|²/m is 0.22 eV, as a mean over polarisations. The first transition at that point whose mean Kane energy is 1 eV or more lies 0.48 eV higher.", "Direct absorption that is under 1 per μm, but can still matter in a thick piece, begins at the least direct gap of 1.81 eV.", "Some polarisation reaches 1 per μm at 1.98 eV, and at 2.39 eV all of them do, a spread of 0.41 eV. The first polarisation lies along b and the last at 24° from a, 90° apart.", "Up to 9 eV, the mean ε₂, smoothed by 0.1 eV, has peaks of 14 at 3.2 eV, 8.2 at 4.9 eV and 7.3 at 6.5 eV.", "Light of 589 nm lies above the direct gap, so the index there is the real part of a complex one, which we haven't tested and which can change fast with the wavelength. The mean index rises by 0.4527 from 656 to 486 nm, for an Abbe number of 4.7, which doesn't count, since the crystal absorbs at or near those wavelengths.", "Sunlight (AM1.5G) offers 27.9 mA/cm² above the band gap of 1.53 eV, of which a film 500 nm thick on a mirror, with no reflection at its front, absorbs 12.9 by direct transitions. With only the radiative loss of a perfect absorber with that gap, a film's efficiency would be 14.4%.", "Spin–orbit coupling, which is left out, narrows the least direct gap by 0.37 eV, and may move the onsets by as much. The absorption at 589 nm could then be much stronger. A solar cell's efficiency could be far from this one."]}, "run_times": {"this_property": ["HSE06 single point with band energies (6 atoms, 72 k-points, bands at 4 k-points): 38 s on 16 vCPUs (Intel Xeon).", "r²SCAN+rVV10 single point with independent-particle optics, 2 runs (6 atoms, 80 k-points): 44 s (1 k-point for the optics, 12 empty bands) and 10 min (40 empty bands, k·p interpolation between the k-points) on 4 vCPUs (Intel Xeon).", "Together these used 53 vCPU-minutes."]}}